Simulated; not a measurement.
{"material": "amorphous As₂₄Sb₂₁Ge₉Se₄₆", "nominal_atomic_percent": {"As": 24.0, "Ge": 9.0, "Sb": 21.0, "Se": 46.0}, "how_its_cells_were_made": "A learned potential (a NEP) cooled 6 melts of about 100 atoms (starting temperature 1200 K) at 0.7 K/ps, under 0.3 GPa, and another, PET-MAD, annealed them. VASP, in r²SCAN+rVV10 without spin, then relaxed each glass's atoms and volume at 0 K. The melts were cooled under a load, which was chosen to bring six trial glasses near their measured densities. So fast a quench leaves more disorder than a real glass has, and the composition may really crystallise or unmix.", "cell": "Number 1 of 6. One cell's values scatter about the glass's.", "atoms_in_the_cell": {"As": 23, "Ge": 9, "Sb": 21, "Se": 45}, "structure": {"method": "A learned potential's quench, last relaxed in r²SCAN+rVV10 by our DFT code.", "cubic_cell_side_angstrom": 14.194, "positions_angstrom": {"As": [[12.62, 9.26, 11.27], [10.87, 0.14, 12.25], [13.21, 13.93, 13.07], [7.92, 10.56, 13.68], [1.36, 7.14, 10.01], [5.63, 9.75, 13.99], [6.82, 9.16, 7.7], [1.07, 11.19, 13.61], [11.67, 2.08, 7.25], [13.18, 7.63, 9.47], [11.69, 5.58, 12.3], [2.79, 5.97, 4.79], [1.87, 5.25, 8.52], [0.93, 8.84, 6.34], [10.77, 8.15, 3.84], [0.8, 6.11, 12.22], [1.16, 1.06, 5.93], [0.34, 8.93, 12.8], [12.97, 11.76, 0.21], [9.32, 1.42, 7.01], [2.9, 14.03, 4.55], [3.49, 0.49, 2.24], [11.1, 7.91, 12.73]], "Ge": [[2.83, 4.07, 13.65], [2.48, 0.98, 12.8], [10.51, 1.55, 0.01], [0.8, 10.84, 3.29], [2.8, 6.71, 1.75], [9.15, 3.26, 5.41], [12.09, 1.68, 4.86], [0.99, 6.31, 6.46], [7.36, 7.67, 11.09]], "Sb": [[12.17, 4.69, 7.99], [9.14, 4.79, 11.78], [4.26, 9.03, 7.03], [4.62, 10.2, 11.03], [6.22, 8.62, 2.19], [11.06, 12.08, 6.23], [7.65, 6.28, 5.13], [5.21, 3.28, 10.31], [4.91, 12.13, 0.84], [2.28, 11.5, 5.49], [11.43, 4.93, 0.7], [8.77, 8.34, 0.82], [12.81, 8.47, 0.61], [12.93, 0.26, 9.07], [5.59, 0.82, 7.73], [2.28, 12.97, 9.84], [8.62, 3.15, 9.0], [4.18, 3.05, 2.83], [7.72, 10.04, 5.31], [6.52, 11.41, 9.14], [7.55, 0.29, 1.76]], "Se": [[2.04, 4.17, 1.76], [4.27, 10.01, 4.57], [3.87, 13.29, 11.84], [2.0, 10.04, 1.36], [11.65, 1.86, 10.77], [13.95, 8.86, 4.23], [2.29, 10.37, 9.84], [9.81, 8.66, 6.03], [13.48, 9.52, 7.97], [6.37, 4.09, 8.11], [4.46, 12.61, 7.89], [0.05, 1.9, 3.97], [8.78, 3.11, 0.09], [8.44, 12.33, 6.21], [6.42, 13.83, 13.7], [5.09, 7.69, 10.33], [7.39, 6.32, 13.06], [10.78, 13.98, 4.48], [9.3, 6.31, 3.14], [0.2, 3.57, 8.77], [6.77, 12.17, 2.71], [4.49, 2.39, 13.62], [3.52, 1.87, 8.87], [12.58, 2.6, 0.66], [5.04, 0.72, 5.1], [13.79, 12.59, 11.15], [3.21, 3.65, 5.21], [9.43, 5.22, 6.79], [7.09, 1.48, 10.51], [1.6, 0.33, 0.85], [13.32, 12.35, 2.52], [13.7, 6.14, 1.32], [9.87, 10.02, 2.62], [10.86, 12.95, 8.7], [9.98, 13.76, 1.24], [13.09, 5.52, 5.7], [7.08, 3.8, 4.42], [9.0, 6.7, 9.76], [4.5, 6.51, 6.4], [14.18, 13.24, 6.43], [5.23, 6.22, 1.87], [8.27, 9.88, 11.38], [10.77, 3.24, 3.67], [3.09, 6.43, 13.2], [1.22, 3.63, 12.0]]}}, "density": {"method": "The volume that VASP's r²SCAN+rVV10 gave after the learned potential's quench.", "known_error": "It was about 4% under the measured density in 32 chalcogenide glasses and films.", "g_per_cm3": 4.93}, "thermal_conductivity": {"method": "Calculated by the harmonic theory of Allen and Feldman, in r²SCAN+rVV10 without spin, by our plane-wave PAW DFT code. That relaxed the cell's atoms again at its volume, to 0.003 eV/Å, and found its force constants by perturbation theory, at 300 eV and Γ. They were interpolated to 4×4×4 wavevectors, with the long-ranged forces of the Born charges. A mode's diffusivity sums its couplings to the others by the heat flux, and we gave that sum's delta function a Gaussian's standard deviation of 0.38 meV, which is four spacings of the lower half of the modes. The modes have Bose–Einstein statistics, and the structure is frozen at every temperature. Anharmonicity, the long free paths of sound waves, any electrons' heat and a film's interfaces are left out.", "known_error": "It usually reads low, and it failed its check on changes. For about 35 chalcogenide glasses and films at room temperature, it gave a median of about 0.75 of the measured value, and 0.6 to 1.15 for eight in ten. Most bulk selenides read about 0.7, as did Ge₂Sb₂Te₅, the best-measured film, while one laboratory's films and two Te-rich glasses mostly read high. It followed the changes among bulk Ge–Ga–Se glasses, but among like tellurides it did worse than assuming none. Other temperatures are unchecked, and many such glasses soften or crystallise below 600 K.", "at_300_k_w_per_m_k": 0.155, "along_x_y_and_z_at_300_k_w_per_m_k": [0.132, 0.167, 0.165], "by_temperature_w_per_m_k": {"100 K": 0.141, "150 K": 0.149, "200 K": 0.152, "250 K": 0.154, "300 K": 0.155, "400 K": 0.156, "500 K": 0.156, "600 K": 0.156}}, "dielectric_response": {"method": "Perturbation theory in r²SCAN+rVV10 by our DFT code, on one shifted k-point, with the ions' part from the harmonic modes at Γ. One soft mode can dominate that part in a cell.", "known_error": "These weren't checked against measurements, and defect levels in a quenched cell's gap can inflate them. In 99 chalcogenide cells the electronic constant was a median 6% above that of a method in VASP, and the static one 9%. In this cell, the program warned that the k-points may be too few for this response.", "electronic_dielectric_constant": 11.3, "static_dielectric_constant": 21.0, "mean_born_charges_e": {"As": 0.31, "Ge": 2.21, "Sb": 2.58, "Se": -1.8}}, "run_times": ["r²SCAN+rVV10 relaxation, perturbation theory with a field and Allen–Feldman sums in our DFT code (98 atoms): 990 s on 16 vCPUs (AMD EPYC)."]}